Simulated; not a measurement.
{"formula": "Yb2LuBiO6", "space_group": "P2_1/c", "property": "electric field gradients and quadrupole couplings", "method": {"name": "r²SCAN", "program": "dft", "known_error": "In our tests on 74 crystals, none a known magnet or with a U, 83 quadrupole couplings lay typically 10% from the measured ones, but small ones can be far off, and in four salts with nearly degenerate d orbitals Fe's Mössbauer splittings were mostly 1.6 to 3 times too large."}, "notes": ["The gradients are for atoms at rest. Vzz is the tensor's principal value of largest size. A coupling is the size of eQVzz/h, for the isotope's tabulated quadrupole moment Q (Stone, IAEA, INDC(NDS)-0833, 2021, and for Bi arXiv:2503.19488). A site's number counts its element's sites in the structure's order. The gradients are calculated with harder PAW data than usual, which can change the gradients at elements other than Bi by about a tenth.", "Spin–orbit coupling is left out, which can move the gradients at and beside Yb, Lu and Bi. In our tests it moved some heavy elements' by next to nothing, and Bi's in Bi₂Se₃ by over half.", "The gradients are those of the magnetic state, whose order, uneven filling of the orbitals or slight distortion can give a site a gradient or an asymmetry that the structure's symmetry forbids. Where it makes a site's atoms differ, the largest is given. An NQR line leaves out the hyperfine field of that order, which would split it.", "The remaining notes are on the crystal's structure and ground state.", "r²SCAN binds trivalent Yb too weakly, by about 0.6 eV for each Yb atom beyond its usual error, and divalent YbCl₂ by 0.4, in our tests against measurement. It also puts Yb's filled 4f levels too high, which narrows the gap of a compound of divalent Yb or closes it.", "Beside the open 4f shell of trivalent Ce, Eu or Yb, the gap in r²SCAN usually opens at the 4f levels, and was 4 to 8 times too narrow in our tests on five oxides.", "r²SCAN can choose the wrong magnetic order, or give one to a crystal that really has none."], "caution": "The crystal's structure or ground state is in some doubt; see the notes after the results.", "structure": {"cell": {"a": 5.681, "b": 5.967, "c": 10.039, "beta": 123.68}, "sites": [["Yb", "4e", 0.2832, 0.0464, 0.7793], ["Lu", "2a", 0, 0, 0], ["Bi", "2d", 0.5, 0, 0.5], ["O", "4e", 0.0839, 0.1065, 0.2357], ["O", "4e", 0.296, 0.703, 0.1145], ["O", "4e", 0.3718, 0.1576, 0.0369]], "relaxed_in": "r²SCAN", "starting_structure": "a guess, made by putting other elements into another crystal's structure, and relaxing or resizing it with learned potentials"}, "values": {"sites": {"Yb": {"Vzz_1e21_V_per_m2": null}, "Lu": {"Vzz_1e21_V_per_m2": -19.1, "asymmetry": 0.56, "isotope": "175Lu", "quadrupole_coupling_size_MHz": 1608, "highest_NQR_line_MHz": 333}, "Bi": {"Vzz_1e21_V_per_m2": 24.3, "asymmetry": 0.52, "Vzz_axis": "at 84° to its shortest bond (to O)", "isotope": "209Bi", "quadrupole_coupling_size_MHz": 248, "highest_NQR_line_MHz": 40.4}, "O1": {"Vzz_1e21_V_per_m2": 4.07, "asymmetry": 0.56, "isotope": "17O", "quadrupole_coupling_size_MHz": 2.52, "highest_NQR_line_MHz": 0.716}, "O2": {"Vzz_1e21_V_per_m2": 3.46, "asymmetry": 0.7, "isotope": "17O", "quadrupole_coupling_size_MHz": 2.14, "highest_NQR_line_MHz": 0.596}, "O3": {"Vzz_1e21_V_per_m2": 2.74, "asymmetry": 0.55, "isotope": "17O", "quadrupole_coupling_size_MHz": 1.7, "highest_NQR_line_MHz": 0.484}}}, "ground_state": {"method": "r²SCAN", "program": "dft", "energy_above_hull_meV_per_atom": 155, "magnetic_order": "antiferromagnetic", "kind_of_order_is_decided_in_this_method": false}, "notes_on_the_results": {"notes": ["In 10²¹ V/m², Vzz comes out as −23.0 (asymmetry 0.47) at Yb. That isn't given as a value, since the f shell may be partly filled, and this calculation can't be relied on for which of its orbitals are filled.", "By Löwdin's projections, Bi's p orbital along the axis of Vzz holds 0.49 electrons, and the two across it 0.53 each on average. These counts move charge from anions to cations, so they compare only between sites with like neighbours, and to about 0.03 electron. In our tests an imbalance of under 0.2 electron followed the gradient poorly.", "The remaining notes are on the crystal's structure and ground state.", "The magnetic order is undecided, since the lowest states are too close to rank with confidence."]}, "run_times": {"this_property": ["r²SCAN single point with electric field gradients (20 atoms, 140 k-points, spin-polarised, 800 eV cutoff): 12 min on 16 vCPUs (Intel Xeon).", "r²SCAN single point (20 atoms, 140 k-points, spin-polarised): 11 min on 16 vCPUs (Intel Xeon).", "Together these used 6.1 vCPU-hours."]}}